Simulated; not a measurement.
{"formula": "TiCoZn2", "space_group": "Pmmn", "property": "electric field gradients and quadrupole couplings", "method": {"name": "r²SCAN", "program": "dft", "known_error": "In our tests on 74 crystals, none a known magnet or with a U, 83 quadrupole couplings lay typically 10% from the measured ones, but small ones can be far off, and in four salts with nearly degenerate d orbitals Fe's Mössbauer splittings were mostly 1.6 to 3 times too large."}, "notes": ["The gradients are for atoms at rest. Vzz is the tensor's principal value of largest size. A coupling is the size of eQVzz/h, for the isotope's tabulated quadrupole moment Q (Stone, IAEA, INDC(NDS)-0833, 2021).", "The gradients are those of the magnetic state, whose order, uneven filling of the orbitals or slight distortion can give a site a gradient or an asymmetry that the structure's symmetry forbids. Where it makes a site's atoms differ, the largest is given. An NQR line leaves out the hyperfine field of that order, which would split it.", "The remaining notes are on the crystal's structure and ground state.", "r²SCAN puts the magnetic metals Cr, Fe and Co too low in energy beside many of their compounds, so one that has been made can seem unstable, most of all where that element is among its competing phases.", "r²SCAN can give a metal moments that are too large, or that the real one lacks, and can choose the wrong order."], "caution": "Some of these results are doubtful; see the notes after them.", "values": {"sites": {"Ti": {"Vzz_1e21_V_per_m2": 3.03, "asymmetry": 0.73, "isotope": "49Ti", "quadrupole_coupling_size_MHz": 18.1, "highest_NQR_line_MHz": 3.66}, "Co": {"Vzz_1e21_V_per_m2": 2.54, "asymmetry": 0.6, "Vzz_axis": "along a", "isotope": "59Co", "quadrupole_coupling_size_MHz": 25.8, "highest_NQR_line_MHz": 5.32}, "Zn": {"Vzz_1e21_V_per_m2": 2.25, "asymmetry": 0.62, "isotope": "67Zn", "quadrupole_coupling_size_MHz": 6.65, "highest_NQR_line_MHz": 1.87}}}, "structure": {"origin_choice": 2, "cell": {"a": 4.247, "b": 5.413, "c": 4.631}, "sites": [["Ti", "2a", 0.25, 0.25, 0.1228], ["Co", "2b", 0.25, 0.75, 0.1618], ["Zn", "4e", 0.25, 0.5057, 0.6481]], "relaxed_in": "r²SCAN", "starting_structure": "a guess, made by putting other elements into a known structure and scaling its cell"}, "ground_state": {"method": "r²SCAN", "program": "dft", "energy_above_hull_meV_per_atom": 56, "magnetic_order": "antiferromagnetic"}, "notes_on_the_results": {"notes": ["By Löwdin's projections, Co's d orbitals hold 7.96 electrons, and dxy + dx²−y² − (dxz + dyz)/2 − dz² is +0.05, with z along the axis of Vzz. These counts move charge from anions to cations, so they compare only between sites with like neighbours, and to about 0.03 electron. A positive imbalance makes Vzz more positive, but uneven p orbitals, which aren't counted, often outweigh it.", "At Ti and Zn, a coarser mesh of k-points may change the gradient by up to a quarter, or by 0.04 × 10²¹ V/m² where it is small."]}, "run_times": {"this_property": ["r²SCAN single point with electric field gradients, 2 runs (16 atoms, spin-polarised): 39 s (432 k-points) and 74 s (880 k-points) on 16 vCPUs (AMD EPYC).", "r²SCAN single point (16 atoms, 432 k-points, spin-polarised): 42 s on 16 vCPUs (AMD EPYC).", "Together these used 41 vCPU-minutes."]}}